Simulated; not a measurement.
{"formula": "Zr5Al3", "space_group": "I4/mcm", "property": "phonon-limited electrical resistivity", "method": {"name": "An attempt at harmonic phonons and their coupling to the electrons by linear response in r²SCAN, without spin–orbit coupling, and then at the Boltzmann equation, whose result our own script scales to the converged plasma energy", "program": "dft", "known_error": "In our tests it gave 0.35 to 1.6 times the measured resistivities of 37 compounds, and typically 0.85 times."}, "notes": ["The remaining notes are on the crystal's structure and ground state.", "r²SCAN can give a metal moments that are too large, or that the real one lacks, and can choose the wrong order."], "caution": "Some of these results are doubtful; see the notes after them.", "structure": {"cell": {"a": 11.117, "c": 5.369}, "sites": [["Zr", "4b", 0, 0.5, 0.25], ["Zr", "16k", 0.0783, 0.2193, 0], ["Al", "4a", 0, 0, 0.25], ["Al", "8h", 0.1636, 0.6636, 0]], "relaxed_in": "r²SCAN", "starting_structure": "a calculated one from the Materials Project"}, "values": {"resistivity_300K_microohm_cm": null}, "ground_state": {"method": "r²SCAN", "program": "dft", "energy_above_hull_meV_per_atom": 23, "magnetic_order": "ferromagnetic", "kind_of_order_is_decided_in_this_method": false}, "notes_on_the_results": {"notes": ["No value is given. The ground state has moments, which a run in PBEsol didn't keep, and this calculation is of the crystal without them.", "Its Fermi surface has features that are too fine for the mesh. There were 2 runs, in which the phonons' mesh, the k-points and the Fermi surface's mesh stood for supercells of the following widths. At 11, 33 and 89 Å, the Fermi surface wasn't well resolved, and λ was 0.87. At 11, 33 and 133 Å, the Fermi surface wasn't well resolved, and λ was 0.88. No larger mesh was tried, by our limits on a calculation's memory and time. The run's numbers follow all the same. They may be far off.", "The DFT code relaxed the crystal again in r²SCAN, where its volume is 0.5% smaller. Linear response gave its harmonic phonons and their coupling to the electrons, on a mesh that stands for a supercell 11 Å wide. The electrons' smearing of 0.4 eV, with which the phonons were calculated, can hide a weak charge-density wave. For the sums over the Fermi surface, the phonons and their coupling were interpolated onto a much denser mesh.", "By the Boltzmann equation, phonons give a perfect crystal 209 μΩ cm at 300 K, as the inverse of its mean conductivity. It is 278 in the plane of a and b, and 140 along c.", "Carriers, in r²SCAN: a plasma energy of 2.05 eV, 1.56 states per eV per atom at the Fermi level, and a root mean square speed of 0.15 × 10⁶ m/s. The plasma energy is a root mean square over directions. It is 1.73 in the plane of a and b, and 2.56 along c. The density of states is averaged over much less than 0.1 eV, and a mean over that range differs from it.", "Scattering: λ = 0.88, and λ_tr = 0.97 with each collision counted by how much it turns the current. Half of λ_tr comes from phonons under 14.5 meV. The lifetime, by Drude's formula, is 5.58 fs.", "In μΩ cm, the resistivity is 1207 λ_tr over the square of the plasma energy in eV, times 0.96 for how fully 300 K excites the phonons, and times 0.77 for the rest: the current favours the states that scatter least, and the bands change within kT of the Fermi level. With only the temperature and the phonons' excitation changed, as in Ziman's formula, it rises by 0.357% per K at 300 K, and falls to 36.0 μΩ cm at 77 K, where that formula errs high. Half of the resistivity at 77 K comes from phonons under 13.2 meV.", "The mean free path, weighted by the current, is 1.12 nm. That is so short that a real crystal's resistivity would begin to saturate, below this value. A square wire 8 nm wide along c, the best of three directions at right angles, would have 148 μΩ cm, if its walls scatter every electron diffusely. Wires in other directions may differ: in our two tests on cubic metals, they gave up to 7% more in NiAl, and about twice as much in ReO₃.", "By Drude's formula, the resistivity is scaled from the plasma energy on the Fermi surface's mesh to the converged one. The mean free path isn't scaled, and its change with the mesh isn't given. With an eighth of the points on the mesh for the Fermi surface, the resistivity comes out within 1%, and the wire's differs by 1%. The density of states on the mesh for the Fermi surface is 16% above the converged one, so λ is probably about as much too high. The figure that is given for the states at the Fermi level is the converged one, and not the mesh's. These numbers are from the run at 11, 33 and 133 Å. The phonons were calculated directly at none of the wavevectors that would double the primitive cell, so an instability there could be missed.", "The Fermi level lies on a narrow peak, where the density of states is 41% above its mean over about 0.2 eV either way. The smeared phonons don't feel that peak, and scattering would wash it out, so λ may be too high. Spin fluctuations are left out, and if they are strong here they would add to the resistivity.", "The remaining notes are on the crystal's structure and ground state.", "Learned potentials relaxed some other structures of this formula and put them higher, and DFT didn't calculate them, so one may still be lower.", "The magnetic order is undecided, since the lowest states are too close to rank with confidence."]}, "run_times": {"this_property": ["r²SCAN single point (16 atoms, 24 k-points): 10 s on 4 vCPUs (Intel Xeon).", "r²SCAN single point (16 atoms, 320 k-points): 11 s on 16 vCPUs (Intel Xeon).", "r²SCAN relaxation (16 atoms, 160 k-points, 4 steps): 15 s on 16 vCPUs (Intel Xeon).", "r²SCAN DFPT electron–phonon coupling with its ground state, Boltzmann resistivity and Eliashberg equations, 2 runs (16 atoms, 81 k-points, 3-point q-mesh): 48 min (1,536-point fine k- and q-mesh) and 56 min (5,184-point fine k- and q-mesh) on 60 vCPUs (Intel Xeon).", "Together these used 105 vCPU-hours."]}}